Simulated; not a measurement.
{"defect": "a vacancy of O", "place": "4.2 Å into the amorphous HfO₂ from interface 2, amorphous InGa₃Zn₂O₈ over amorphous HfO₂", "stack": "amorphous HfO₂ on amorphous InGa₃Zn₂O₈", "series": ["the O vacancy in a stack of amorphous HfO₂ on amorphous InGa₃Zn₂O₈, by its depth at interface 2, amorphous InGa₃Zn₂O₈ over amorphous HfO₂"], "model": "The clean cell has 260 atoms and is 11.0 × 11.0 Å in the plane. It repeats 14 Å of amorphous InGa₃Zn₂O₈ and 12 Å of amorphous HfO₂, with no vacuum. The periodic stack has 14 Å of amorphous InGa₃Zn₂O₈ and 12 Å of amorphous HfO₂, with two abrupt interfaces and no hydrogen. Both glasses were melted and quenched together, with walls to keep their cations from mixing, on the learned potential NEP89, and then annealed on the learned potential PET-MAD, while a restraint kept the layers from polarising along the normal. This one was chosen from 8 that r²SCAN relaxed, by their energies, gaps, built-in fields and odd coordinations. It was quenched as InGaZnO₄, and Ga then replaced half of the In, evenly in depth and on the sites with fewer neighbours. r²SCAN aged it by keeping whichever of 601 local disturbances lowered it, and relaxed its atoms and its period at a fixed area. The glass rearranged on that replacement, with atoms moving by up to 2.3 Å, so a site may have other neighbours than in the InGaZnO₄ stack. It is one model of many possible local structures.", "method": "Plane-wave PAW DFT in our DFT code, with waves that fade out about a cutoff of 510 eV and end at 561, the one k-point (¼, ¼, ¼) and 0.01 eV of Gaussian smearing. The meta-GGA r²SCAN and the screened hybrid HSE06 each relaxed all the atoms, at a fixed lattice. The learned potential PET-MAD, which knows no charge, relaxed 36 starts near this site and proposed 2 forms. Rough neutral single points, and then the relaxed states' orbitals, suggested which charges could be stable with the Fermi level between about -0.2 and 4.5 eV on HSE06's scale below. No charge past ±4 was tried, nor past ±2 in a cell that differs from the clean one only by an O atom or an added H. r²SCAN relaxed the likeliest forms, and some that were built by rule, with the charge +2 or 0. In each charge that it held, it also relaxed any new form among the lowest two that another learned potential found from those forms and 32 or more distortions. That search had two rounds, whose starts and forms are counted together, repeats included. The second had more and other distortions, and handed up to twice as many forms to r²SCAN. HSE06 relaxed the lowest of them and further starts, with the charge +2 or 0. Each charge's lowest state was then solved again, in every functional, with a free spin and a search for lower electronic states. A charge counts only if it stays at the defect. Its periodic images are removed by this study's own solution of Komsa and Pasquarello's model, with a Gaussian charge and a fitted dipole between layers of calculated permittivity, lined up at the far atoms. As a check, HSE06 relaxed each state again in a cell of twice the area, without that search. A layer's band edges are calculated apart, in the same functional on a k-mesh, and lined up by the potential at its inner atoms. They are the bulk material's, and lack a thin layer's confinement, though a monolayer's are those of the lone sheet. A crystal's have r²SCAN's shift from spin–orbit coupling, which nothing else has, and a glass's lie in the tails of its bands. No energy has vibrations or temperature.", "known_errors": "Against 10 measured levels of dangling bonds at Si and SiC under SiO₂, HSE06 was 0.58 eV off on average (28% of the gap). That failed our check, as it did no better between like cases than predicting no change. On Si its +1/0 levels were on average 0.31 eV too low (28%), and its 0/−1 levels 0.13 eV too high (12%). On SiC those of a C adatom over a second-layer C, which may not be the measured centre, were 2.01 eV too high (62%). Against 46 measured levels of main-group defects in bulk crystals, placed in the middle of such stacks' channels, HSE06 gave a value for 43, and was 0.13 eV off on average (7% of the gap). That missed our marks, but beat predicting no change between like cases. Against 24 measured levels of transition metals placed likewise, HSE06 was 0.18 eV off on average (13% of the gap). That passed our check. Against 9 measured levels in insulators, which are less surely assigned, HSE06 gave a value for 7, and was 0.54 eV off on average (8% of the insulator's calculated gap), mostly too low. That missed our marks, but beat predicting no change between like cases. Against 36 measured valence offsets at insulators, HSE06 was 0.73 eV off on average (36% of their size), mostly too low. That missed our marks, but beat predicting no change between like cases. HSE06's isotropic hyperfine couplings were a median of 22% from 9 measured ones. That missed our marks, but beat predicting no change between like cases. A 4×4 k-mesh moved r²SCAN's formation energies of seven defects by up to 0.03 eV (about 1%) in a stack on Si that is 12 Å wide, and a Si vacancy's by 0.18 eV (about 5%) in one of 11 Å. The search for forms had one round unless the method says two, and it can miss a lower one, above all in a glass. After one round, a harder search put some charge over 0.1 eV lower in r²SCAN in 18 of 70 random defects, by 0.55 eV on average (19% of those formation energies) and up to 1.3. After two, a third round did so in 8 of 50 others, by 0.47 eV on average (23% of those formation energies) and up to 1.0. A state with fewer than two unpaired electrons had our DFT code's light search for lower electronic states, and its standard one lowered none of 180 such states. In 139 defects, VASP's r²SCAN levels on the same structures differed by 0.02 eV on average (0.8% of the first layer's HSE06 gap).", "notes": ["A cell of twice the area moves HSE06's energy of charge +2 by +0.21 eV, so the values aren't converged to better than that.", "No vacancy was annealed. An ionic glass can close up around an ionised one, so charge +2 may reach lower forms, which would raise its levels. In two bulk cells of amorphous IGZO, anneals gained 0.5 to 0.9 eV, though much of that may have been the glass's own ageing.", "None of the other charges that were tried gave HSE06 a deep level in that range. This cell can't show a shallow level.", "The defect may have further levels in its own layer's wider gap, since a charge whose orbital lies in the bands of amorphous InGa₃Zn₂O₈ can't be kept on it here.", "In HSE06 the valence band of amorphous HfO₂ reaches into the gap of amorphous InGa₃Zn₂O₈, to 0.09 eV, so a level or a Fermi level under that lies in that band."], "conventions": "Edges, levels and orbitals count from each functional's own valence edge of amorphous InGa₃Zn₂O₈, where that layer comes nearest to the defect. A formation energy has the Fermi level there, and exchanges atoms with O₂ molecules. Atoms keep their numbers in the clean stack. The near atoms' places count from the defect's centre, with z across the layers. Each is at its periodic image nearest that, so a bond may cross the cell's edge. An IAO charge is an atom's charge in our DFT code's intrinsic atomic orbitals.", "the_site_in_the_clean_stack_in_HSE06": {"atoms": [{"atom": "O138", "bonds_angstrom": ["Hf 2.025", "Hf 2.049", "Hf 2.167"], "bond_angles_degrees": [100.5, 111.1, 136.1], "iao_charge": -0.75}], "distances_between_its_neighbours_angstrom": [3.22, 3.36, 3.91]}, "band_edges_eV": {"HSE06": {"amorphous InGa₃Zn₂O₈": {"valence": 0.0, "conduction": 2.86}, "amorphous HfO₂": {"valence": 0.09, "conduction": 5.65}}, "HISS": {"amorphous InGa₃Zn₂O₈": {"valence": 0.0, "conduction": 3.81}, "amorphous HfO₂": {"valence": 0.15, "conduction": 6.51}}, "TASK": {"amorphous InGa₃Zn₂O₈": {"valence": 0.0, "conduction": 2.71}, "amorphous HfO₂": {"valence": -0.05, "conduction": 5.26}}, "r²SCAN": {"amorphous InGa₃Zn₂O₈": {"valence": 0.0, "conduction": 1.71}, "amorphous HfO₂": {"valence": -0.04, "conduction": 4.41}}}, "lowest held charges as the Fermi level rises through the gap of amorphous InGa₃Zn₂O₈": {"HSE06": ["+2"], "HISS": ["+2"], "TASK": ["+2"], "r²SCAN": ["+2"]}, "charge_states": [{"charge": "+2", "formation_energy_eV": {"HSE06": -1.59, "HISS": -2.39, "r²SCAN": 0.46}, "in_HSE06": {"net_spin_moment_mu_B": 0, "atoms": [{"atom": "Hf165", "bonds_angstrom": {"O187": 2.011, "O223": 2.011, "O131": 2.056, "O140": 2.099, "O127": 2.177, "O71": 2.206}, "iao_charge": 1.5, "iao_charge_in_the_clean_stack": 1.5}, {"atom": "Hf157", "bonds_angstrom": {"O111": 1.968, "O86": 1.971, "O205": 2.014, "O71": 2.088, "O224": 2.141}, "iao_charge": 1.6, "iao_charge_in_the_clean_stack": 1.6}, {"atom": "Hf176", "bonds_angstrom": {"O126": 2.043, "O131": 2.056, "O254": 2.112, "O208": 2.118, "O221": 2.123, "O216": 2.131}, "iao_charge": 1.54, "iao_charge_in_the_clean_stack": 1.56}, {"atom": "Zn49", "bonds_angstrom": {"O228": 1.947, "O96": 1.969, "O110": 2.006}, "bond_angles_degrees": [117.2, 118.6, 119.2], "iao_charge": 1.49, "iao_charge_in_the_clean_stack": 1.47}, {"atom": "O98", "bonds_angstrom": {"Hf169": 2.065, "Hf148": 2.187, "In38": 2.191}, "bond_angles_degrees": [91.3, 102.2, 150.0], "iao_charge": -0.86, "iao_charge_in_the_clean_stack": -0.99}], "distances_across_the_defect_angstrom": {"Hf165–Hf176": 3.49, "Hf165–Hf157": 3.74, "Hf157–Hf176": 4.44}, "broken_bonds_angstrom": {"Zn49–O98": 3.06}, "largest_move_of_a_host_atom_angstrom": {"within 5 Å": 0.41, "beyond": 0.69}, "localised_orbitals": [{"eV": 4.98, "spin": "both", "filling": 0.0, "share_on_the_near_atoms": 0.77, "largest_shares": {"Hf165": 0.25, "Hf157": 0.1, "O131": 0.08, "O71": 0.07}}], "included_correction_for_periodic_images_eV": 0.14, "near_atoms_angstrom": {"O131": [1.01, 0.78, -1.73], "Hf165": [-0.86, -0.04, -1.99], "O216": [1.43, -1.39, 0.99], "O71": [-2.0, 1.04, -0.44], "Hf157": [-1.22, 1.35, 1.47], "Hf176": [2.33, -0.32, -0.61], "O86": [0.43, 0.84, 2.42], "O223": [-1.84, -1.7, -1.42], "O205": [-0.4, 2.88, 0.45], "O254": [1.53, -2.12, -1.37], "O208": [2.71, 1.58, 0.25], "O258": [-2.17, -2.04, 1.4], "Hf148": [1.44, -1.03, 2.99], "O140": [-0.97, 1.89, -2.8], "O224": [-2.4, 0.26, 2.88], "Hf154": [-1.61, 3.16, -1.25], "Hf158": [-2.11, -3.26, -0.16], "O187": [-0.46, -0.76, -3.82], "O127": [-2.85, 0.14, -2.85], "O126": [4.15, -0.7, 0.24], "O221": [3.46, -0.82, -2.34], "O111": [-2.39, 2.66, 2.36], "Hf169": [1.99, 1.91, 3.53], "O98": [1.67, 0.26, 4.74], "In38": [0.85, 1.16, 6.55], "O110": [4.45, 0.2, 5.99], "Zn49": [3.31, -1.18, 6.89], "O228": [1.56, -0.65, 7.57], "O96": [3.61, -3.06, 6.4]}}, "change of HSE06's formation energy in a cell of twice the area, eV": 0.21}], "to_add_to_HSE06's_formation_energies_eV": {"with O from amorphous HfO₂ that is in equilibrium with the element Hf": -5.2}, "charges_tried_and_not_held": {"HSE06": {"0": "an electron lay in the stack's own empty states, wholly or in part"}, "r²SCAN": {"0": "an electron lay in the stack's own empty states, wholly or in part"}}, "agreement_of_the_functionals": {"formation_energies_of_one_sign": "0 of 1"}, "run_times": ["r²SCAN relaxation in our DFT code, 5 runs (259 to 260 atoms): 215 to 397 s each on 16 vCPUs (AMD EPYC).", "search of the defect's forms with the learned potential PET-MAD, 2 runs (259 atoms): 226 to 246 s each on 16 vCPUs (AMD EPYC, Intel Xeon).", "r²SCAN single point with a search for lower states in our DFT code, 2 runs (259 to 260 atoms): 201 to 215 s each on 32 vCPUs (AMD EPYC).", "r²SCAN rough single points on the proposed forms in our DFT code, 2 runs (259 atoms): 39 to 80 s each on 16 vCPUs (AMD EPYC).", "relaxations with a learned potential, and not DFT, 2 runs (259 atoms): 13 to 17 s each on one shared H100.", "HSE06 relaxation in our DFT code, 3 runs (259 to 260 atoms): 283 to 1,666 s each on 32 vCPUs (AMD EPYC).", "HSE06 single point with a search for lower states in our DFT code (260 atoms): 1,134 s on 32 vCPUs (AMD EPYC).", "HSE06 single point with a search for lower states in our DFT code (259 atoms): 59 s on one H200.", "HISS single point with a search for lower states in our DFT code (259 atoms): 80 s on one H200.", "HISS single point with a search for lower states in our DFT code (260 atoms): 1,857 s on 32 vCPUs (Intel Xeon).", "TASK single point with a search for lower states in our DFT code, 2 runs (259 to 260 atoms): 191 to 219 s each on 32 vCPUs (AMD EPYC).", "HSE06 relaxation in our DFT code, 2 runs (519 to 520 atoms): 54 to 76 s each on one H200."]}